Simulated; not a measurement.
{"formula": "Y3Co2Au", "space_group": "P4/mmm", "property": "plasma frequency and Fermi velocity", "method": {"name": "r²SCAN", "program": "The DFT code and BoltzTraP2 26.3.1", "known_error": "In our tests on 28 metals, its plasma frequencies missed the measured ones by 13% in the median and were mostly too high, most of all in the magnets Fe and FeSn, at 1.7 and 2.6 times the measured."}, "notes": ["BoltzTraP2 interpolated the bands from 1410 irreducible k-points. The sums over the Fermi surface are at 300 K, without spin–orbit coupling. The plasma frequency is Drude's, unscreened. All electrons are taken to have one mean free path λ, which isn't calculated. Correlations that make electrons heavier are left out.", "These are the figures of the magnetic order that is given, and can change much with that order.", "The remaining notes are on the crystal's structure and ground state.", "r²SCAN puts the magnetic metals Cr, Fe and Co too low in energy beside many of their compounds, so one that has been made can seem unstable, most of all where that element is among its competing phases.", "r²SCAN can give a metal moments that are too large, or that the real one lacks, and can choose the wrong order."], "values": {"plasma_frequency_eV": 3.55, "rms_fermi_velocity_1e5_m_per_s": 4.57, "resistivity_times_mean_free_path_1e-16_ohm_m2": 19.6, "lowest_plasma_frequency_eV": 2.05, "highest_plasma_frequency_eV": 4.1, "resistivity_times_mean_free_path_along_best_axis_1e-16_ohm_m2": 15.2, "resistivity_times_mean_free_path_along_worst_axis_1e-16_ohm_m2": 46.2}, "structure": {"cell": {"a": 3.443, "c": 10.491}, "sites": [["Y", "1a", 0, 0, 0], ["Y", "2g", 0, 0, 0.3191], ["Co", "2h", 0.5, 0.5, 0.1649], ["Au", "1d", 0.5, 0.5, 0.5]], "relaxed_in": "r²SCAN", "starting_structure": "a calculated one from the Alexandria database"}, "ground_state": {"method": "r²SCAN", "program": "dft", "energy_above_hull_meV_per_atom": 41, "magnetic_order": "antiferromagnetic"}, "notes_on_the_results": {"notes": ["The plasma frequency is 4.10 eV in the ab plane and 2.05 along c, with a root mean square of 3.55. On their own k-mesh, these sums have 0.48 states per eV and atom at the Fermi level.", "The resistivity times λ is 15.2 × 10⁻¹⁶ Ω m² in the ab plane and 46.2 along c, with a harmonic mean of 19.6."]}, "run_times": {"this_property": ["r²SCAN single point with band energies, 12 runs (12 atoms, 392 k-points, spin-polarised): from 21 s (bands at 56 k-points) to 73 s (bands at 320 k-points) on 16 vCPUs (AMD EPYC), summing to 8.9 min.", "BoltzTraP2, band interpolation and Boltzmann transport, 5 runs (12 atoms, 14 bands): from 6 s (220 irreducible k-points) to 20 s (1,410 irreducible k-points) on 4 vCPUs (AMD EPYC), summing to 50 s.", "Together these used 2.4 vCPU-hours."]}}